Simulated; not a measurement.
{"formula": "La2OSeF2", "space_group": "R-3m", "property": "point defect", "of": {"defect": "S on F's site", "site": ["F", "6c", 0, 0, 0.348]}, "method": {"name": "r²SCAN supercell at one k-point, searched from several starting structures in PBEsol, corrected for its size, and set against HSE06's band edges", "program": "VASP 6.6.1, with our DFT code for the band edges and the permittivity, and pydefect 0.10.1 for the correction", "known_error": "Twenty-four acceptors' levels were 0.26 eV from measured ones on average, and mostly too deep; formation energies were 0.5 eV off for Schottky and Frenkel pairs, nearly all in halides, and a like calculation of neutral oxygen vacancies was 0.8 eV off."}, "notes": ["Only the nearest neighbours are listed, so longer bonds may be left out.", "The remaining notes are on the crystal's structure and ground state.", "The gap in r²SCAN is typically 20 to 30% too narrow, by our tests."], "caution": "Some of these results are doubtful; see the notes after them.", "values": {"stable_charges": null, "transition_levels": null, "formation_energy_with_fermi_level_at_valence_band_top_eV": null, "formation_energy_with_fermi_level_in_mid_gap_eV": null}, "structure": {"cell": {"a": 4.154, "c": 44.643}, "sites": [["La", "6c", 0, 0, 0.1332], ["La", "6c", 0, 0, 0.2934], ["O", "6c", 0, 0, 0.1862], ["Se", "6c", 0, 0, 0.4207], ["F", "6c", 0, 0, 0.0358], ["F", "6c", 0, 0, 0.348]], "relaxed_in": "r²SCAN", "starting_structure": "a calculated one from the Open Quantum Materials Database"}, "ground_state": {"method": "r²SCAN", "program": "our DFT code", "energy_above_hull_meV_per_atom": 16, "magnetic_order": "none"}, "notes_on_the_results": {"notes": ["Charges from +1 to −1 were calculated, in a supercell of 84 atoms whose images lie 11.0 Å apart. There, at one mean-value k-point, away from Γ, VASP relaxed ten defect structures with PBEsol, and then, with r²SCAN, the best at each charge that the defect held. A relaxation stops, often at its first step in the second functional, once it is predicted to gain under 4 meV more in the first or 8 meV in the second, and that gain is counted. One that runs out of steps may have up to 50 meV left. The size correction (after Kumagai and Oba) uses a static permittivity of 15.7 to 15.9 by axis. Of two sites it is on the one that is lowest at a charge of −1, by 0.43 eV in PBEsol. Its other charges were started only there, and on another site its levels may differ.", "The band edges are HSE06's, by our DFT code, 3.8 eV apart. Aligned by the mean electrostatic potential, HSE06's valence-band top lies 0.31 eV below r²SCAN's, and its conduction-band bottom 0.37 eV above r²SCAN's, whose gap is 3.08 eV with the supercell's settings. Unless it is said below, a deep level stays put while those edges move, so its depth changes by that edge's shift.", "The defect's levels aren't settled, since at a charge of 0 a run didn't finish or didn't settle.", "The study goes on without counting those runs of the defect, so none of the numbers below is settled. As the Fermi level rises through the gap, the defect's charge goes from 0 to −1. (0/−1) lies 0.55 eV above the valence-band top and 3.21 eV below the conduction-band bottom: its hole traps itself on a single S (one with 4 La neighbours). That comes from the closed shell's own orbital, counted from the band edge, which avoids the self-interaction that spreads such a carrier. This level moves with that edge, so HSE06's shift is no part of its depth. A missing state could only deepen the acceptor level.", "At a charge of −1, it has 4 La at 2.64 to 2.75 Å and 6 F at 2.82 to 2.92 Å, where F had 4 La at 2.44 to 2.65 Å and 6 F at 2.58 to 2.73 Å. At a charge of 0 the defect has the trapped hole. 64% of its orbital is on one S, with 14% in all on two F and 6% on one La nearby. The S's 4 bonds to La, of 2.64 to 2.75 Å, lengthen by between 0.08 and 0.14 Å. Farther out, two F at 2.82 to 2.92 Å move most, by 0.21 to 0.28 Å inwards.", "Formation energy, not settled: 1.58 eV with the Fermi level in mid-gap (2.91 eV at the valence-band top and −0.30 eV at the conduction-band bottom), under the conditions of growth that favour the defect most, with chemical potentials, counted from the elements at 0 K, of −0.85 eV for S and −4.34 eV for F, in equilibrium with solid La₂SeF₄ (structure by analogy), solid La₂O₂Se from the Materials Project, solid LaSF from the Materials Project and solid La₄O₄Se₃ from the Materials Project. Where the energy is below zero, the defect would form until it had moved the Fermi level. These energies put the crystal 2 meV per atom above its competing phases of other formulas, which is within the functional's error, so it is taken as level with them, which narrows the chemical potentials' range or fixes them.", "At a charge of 0 the defect can capture an electron from the conduction-band bottom, which frees 3.21 eV. Its luminescence isn't settled, since its levels aren't, so these numbers are only for information. The atoms then move, by 3.7 amu^½ Å in mass-weighted distance, and give 1.02 eV to phonons, so the emission peaks at 2.18 eV. Of that relaxation, 0.23 eV is the correction for the cell's size, mostly for the ions' polarisation beyond it. The motion and its forces are only those within the cell. By the forces that set off that motion, the phonons' mean energy is 36 meV, and so the Huang–Rhys factor is 28. That makes the band 0.45 eV wide at half its height in the cold, and 0.58 eV at 300 K. The two states' parabolas cross 1.2 eV up, which is the classical barrier to capture without light. Any error in HSE06's gap passes into these energies.", "At a charge of 0 at least one starting structure didn't settle, or rearranged the whole cell, and is left out. Much of the conduction-band bottom lies on La, whose 4f levels r²SCAN misplaces, so the defect's levels are less sure than usual. At a charge of +1, r²SCAN's own state would be stable. It is left out, since this method can't put a further hole's energy on the same footing as the trapped first one's, so the defect may well turn positive.", "These further numbers aren't settled. A state at a charge of +1 isn't counted, since this method can't put a further, loosely held hole on the same footing as the trapped first one. If it is counted, then by r²SCAN's own states, at +1 and −1, without the trapped one, (+1/−1) lies 0.44 eV above the valence-band top.", "The remaining notes are on the crystal's structure and ground state.", "The crystal lies 16 meV per atom above another structure of this formula, one from OQMD in space group P6_3/m."]}, "run_times": {"this_property": ["Our DFT code, r²SCAN single point (12 atoms, 49 k-points): 5 s on 4 vCPUs (AMD EPYC).", "Our DFT code, HSE06 single point with band energies (12 atoms, 25 k-points, bands at 3 k-points): 45 s on 16 vCPUs (AMD EPYC).", "Our DFT code, r²SCAN single point with band energies (12 atoms, 100 k-points, bands at 4 k-points): 11 s on 4 vCPUs (AMD EPYC).", "Our DFT code, r²SCAN DFPT Γ-point phonons, permittivity and Born charges with their ground state (12 atoms, 49 k-points, further k-points of its own for the field's response): 29 s on 16 vCPUs (AMD EPYC).", "pydefect, finite-size charge corrections, 19 runs: 2 to 4 s each on 4 vCPUs, summing to 51 s.", "Its runs, timed or not, include those on the perfect crystal, and any on an element, but not those behind its hull of competing phases."]}}